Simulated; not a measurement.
{"formula": "BaMgGa4", "space_group": "P6/mmm", "property": "optical response and colour of a metal", "method": {"name": "r²SCAN", "program": "dft", "known_error": "In our tests on 21 metals, its reflectance near 633 nm missed the measured one by 4 percentage points in the median, but by 19 to 28 in copper, TiN and AuAl₂, and in an earlier test by 38 in VN."}, "notes": ["The spectrum is that of independent particles, without local fields or spin–orbit coupling. The free electrons' damping isn't calculated, but taken as 0.1 eV. The transitions between bands are smeared by 0.1 eV, and their lifetimes, which would smooth peaks and dips, are left out.", "A reflectance is a flat surface's at normal incidence, and the colour is that of its mirror reflection in daylight. They and ε are means over polarisations. The film is free-standing and has that mean ε, and the sunlight is AM1.5G. The sphere is far smaller than the wavelength, and a value for a range is a mean over photon energy.", "The lowest plasmon is taken as the first energy at which ε₁ rises through zero with an ε₂ under 2, or under 5 if that zero is sharp. The strongest peak of energy loss can lie far higher. Over 8 eV ε₁ often grazes zero, so the plasmon can be many eV wide, and another zero could have counted. Its energy hasn't been tested against measurement.", "The remaining notes are on the crystal's structure and ground state.", "The crystal lies 56 meV per atom above another structure of this formula, one from Alexandria in space group Pbam."], "structure": {"cell": {"a": 4.554, "c": 7.644}, "sites": [["Ba", "1a", 0, 0, 0], ["Mg", "1b", 0, 0, 0.5], ["Ga", "4h", "1/3", "2/3", 0.3144]], "relaxed_in": "r²SCAN", "starting_structure": "a calculated one from the Alexandria database"}, "values": {"unscreened_plasma_energy_of_free_electrons_eV": 6.02, "least_unscreened_plasma_energy_over_polarisations_eV": 3.57, "polarisation_of_plasmon_and_onset": "across c", "lowest_plasmon_eV": 11.74, "interband_onset_eV": null, "reflectance_percent": {"450 nm": 63, "550 nm": 61, "633 nm": 62, "650 nm": 62}, "permittivity_at_633_nm": {"ε1": -9.4, "ε2": 21}, "interband_ε2": {"0.5 eV": 44, "0.75 eV": 31, "1 eV": 27, "1.25 eV": 25, "1.5 eV": 24, "2 eV": 20, "3 eV": 11, "5 eV": 5.8}, "plasmonic_quality_−ε1/ε2_at_633_nm": 0.45, "colour_CIELAB": {"L*": 83, "a*": 0, "b*": -1, "C*": 1}, "sunlight_absorbed_by_an_opaque_piece_percent": 35, "daylight_through_a_10_nm_film_percent": 21, "width_of_hyperbolic_range_eV": 0.0, "absorption_of_a_small_sphere_in_water_um2_per_um3": {"400 to 700 nm": 12, "700 to 1350 nm": 4.9}, "mean_interband_ε2_from_800_to_2500_nm": 28}, "ground_state": {"method": "r²SCAN", "program": "dft", "energy_above_hull_meV_per_atom": 56, "magnetic_order": "none"}, "notes_on_the_results": {"notes": ["The free electrons' plasma energy is 6.02 eV (6.9 across c and 3.6 along c). The plasmon is given for light polarised across c, where the crystal conducts best. With the transitions between bands, the lowest plasmon lies at 11.74 eV, where that polarisation's ε₁ rises through zero and ε₂, with the free electrons' part, is 0.24.", "For light polarised across c, the ε₂ of the transitions between bands is already over 1 at 0.3 eV, the lowest energy that is looked at, so no onset is given. A clear window, in which it stays under 1 just above the plasmon, is looked for only where the plasmon lies under 5 eV.", "At 633 nm, by axis, ε is −17 + 25i across c and 5.2 + 13i along c. Depending on the polarisation, it reflects 71% across c and 42% along c, a contrast of 29 points.", "The absorption of a small sphere of it in water has no strong, clear peak between 0.5 and 5 eV, but rises to 84 μm² per μm³ by 5 eV. The sphere's plasmon needs ε₁ near −3.5 and a small ε₂.", "From 1.29 eV to 3.71 eV, ε₁ is negative for one polarisation and positive for another, and that is the widest of several such stretches. But to count as hyperbolic it has to be larger in size than ε₂ in both, and no such range is 0.05 eV wide. Within that stretch it comes nearest at 2.08 eV, where ε is −15 + 22i across c and 6.3 + 14i along c."]}, "run_times": {"this_property": ["r²SCAN single point with independent-particle optics (6 atoms, 600 k-points, 82 bands, k·p interpolation between the k-points): 59 s on 4 vCPUs (Intel Xeon)."]}}